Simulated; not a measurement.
{"title": "Ga(CH₃)₃(g) → Ga(CH₃)₂* + CH₃*, at an adatom and the nearest rest atom (bare Al and bare N) on AlN(000-1)-2×2 with Al adatoms", "sort": "dissociative adsorption", "process": "epitaxy on AlN from the vapour, or its doping, pretreatment or contamination", "equation": "Ga(CH₃)₃(g) → Ga(CH₃)₂* + CH₃*", "surface": "AlN(000-1)-2×2 with Al adatoms: the face that ends in N, with one adatom over a hollow and one rest atom in each 2×2 unit. It is clean. The site is an adatom and the nearest rest atom (Al and N), which are bare. In the equation, * marks a group on the surface.", "molecules": ["trimethylgallium"], "series": [{"series": "dissociative adsorption, as the crystal changes (reaction: Ga(CH₃)₃(g) → Ga(CH₃)₂* + CH₃*; face: (000-1)-2×2 with metal adatoms; cover of the other sites: none; site: an adatom and the nearest rest atom)", "what_changes": "the crystal", "here": "AlN, at an adatom and the nearest rest atom (bare Al and bare N)"}, {"series": "dissociative adsorption, as the face changes (reaction: Ga(CH₃)₃(g) → Ga(CH₃)₂* + CH₃*; crystal: AlN; cover of the other sites: none)", "what_changes": "the face", "here": "(000-1)-2×2 with metal adatoms, at an adatom and the nearest rest atom (bare Al and bare N)"}, {"series": "dissociative adsorption, as the reaction changes (crystal: AlN; face: (000-1)-2×2 with metal adatoms; cover of the other sites: none; at an adatom and the nearest rest atom (bare Al and bare N))", "what_changes": "the reaction", "here": "Ga(CH₃)₃(g) → Ga(CH₃)₂* + CH₃*"}], "method": {"slab": "The slab has 8 atomic layers, and was built at the bulk's r²SCAN+rVV10 lattice constants. Its lowest two layers are held, as is the underside's ending of H on three dangling bonds in four and NH₃ on the fourth. The top's reconstruction and cover were chosen, and weren't tested against others. For this record DFT relaxed all but the 45 held atoms of the slab's 120 (Al₅₁N₅₁H₁₈), in a periodic cell of 10.75 by 10.75 Å at 120° (1.00 nm²) that is 27.5 Å high.", "dft": "Plane-wave PAW DFT in our DFT code, with a cutoff of 510 eV (around which the plane waves fade out), a 2×2 mesh of k-points shifted from Γ by 0.5 and 0.5 of a step, Gaussian smearing of 0.02 eV and a dipole correction. Each gas is one molecule in a box, at the same cutoff. Structures were converged on r²SCAN+rVV10's own forces, to 0.03 eV/Å unless a doubt says otherwise, by our optimiser, in which a learned potential only chooses the next point. Each energy is then a single point with a search for lower electronic states, magnetic ones included. The values in HSE06-D3(BJ), rev-vdW-DF2, RPBE and ωB97M-V are such single points on r²SCAN+rVV10's structures, and not those methods' own minima or saddles. RPBE has no dispersion term, so can put a state that dispersion binds, as it does a large adsorbed molecule, far too high. The values on a finer k-mesh are single points on the same structures. VASP 6.6.1 repeated r²SCAN+rVV10's single points, with its own PAW datasets and a cutoff of 600 eV.", "search": "Paths were searched with the potential PET-MAD (PET-MAD-S 1.6, learned from r²SCAN without spin), with D3(BJ) added. From 2 choices of reacting atoms it relaxed 100 poses with the bonds half made, tried to climb from 15 of them to saddles, and drove the bonds from 10 other starts, and found 10 paths, repeats included. The choices were of these sorts: Ga(CH₃)₂ goes to the Al adatom and CH₃ to the N rest atom; Ga(CH₃)₂ goes to the N rest atom and CH₃ to the Al adatom. One of the lowest paths was then tried in DFT. Each saddle has a negative curvature in DFT, and was followed down on both sides. A lower path, or another reaction altogether, may exist. Any barrier between the gas and the path's start wasn't searched for in DFT.", "zero_point_terms": "They are harmonic, from the vibrations of 15 atoms at and around the reacting bonds, with all the others held. Each is for r²SCAN+rVV10's own states, and needn't suit a method whose value is between others. None is given for a value whose free molecule isn't wholly among those atoms.", "warnings": "The optimiser's points go through the program's interface for dynamics, which can warn of a trajectory's energy whenever the search jumps to an unrelated structure. A real change of electronic state at a given structure shows against its single point, and is then listed as a doubt."}, "known_errors": ["This sort of step missed our check against measurements. Against 3 measured activation energies of hydrides' and HCl's sticking on Si(001) and Ge(001), with zero-point terms added and the lowest of our mechanisms for each, r²SCAN+rVV10 was off by 0.33 eV on average (98% of their mean size), and too low in each. On the same structures the error was 0.26 eV (77%) in HSE06-D3(BJ), 0.21 eV (62%) in rev-vdW-DF2, 0.19 eV (57%) in RPBE. An apparent activation energy of sticking is only a rough measure of the saddle's energy from the gas.", "In 94 random steps of this kind, a second search with two to four times the tries found a path more than 0.1 eV lower, or one with no barrier, in 6, where barriers averaged 1.0 eV. Six slower ones hadn't ended, and neither search can find a mechanism that wasn't among its routes.", "On our structures, mostly of non-metals, VASP's single points repeated 133 of r²SCAN+rVV10's barriers to 0.008 eV on average (1% of their mean size), and 159 reaction energies to 0.012 eV (1%). A finer k-mesh moved such values by under 0.01 eV on average (under 1%), and by 0.17 eV at most.", "Energies are electronic ones, extrapolated to no smearing, with no zero-point, thermal or entropy terms and no spin–orbit coupling. They hold for this slab and coverage, and the slab's size wasn't varied for this case."], "reacting_bonds": {"site_and_mechanism": "Ga(CH₃)₂ goes to the N rest atom and CH₃ to the Al adatom", "bonds_to_form": ["Ga121–N4", "C122–Al119"], "bonds_to_break": ["Ga121–C122"]}, "outcome": "One saddle was found on the path.", "values": [{"quantity": "barrier", "definition": "The energy of the saddle less that of the path's start.", "eV": {"r²SCAN+rVV10": 0.13, "HSE06-D3(BJ)": 0.15, "rev-vdW-DF2": 0.1, "RPBE": 0.07, "ωB97M-V": 0.11, "r²SCAN+rVV10 on a finer k-mesh": 0.13, "r²SCAN+rVV10 in VASP": 0.13}, "agreement": "The slab's 4 methods with dispersion span 0.05 eV, or 38% of r²SCAN+rVV10's value.", "zero_point_term_to_add_eV": {"r²SCAN+rVV10": -0.03}}, {"quantity": "saddle's energy from the gas", "definition": "The energy of the saddle less that of the reactants apart. It's negative where the saddle lies below the gas's level.", "eV": {"r²SCAN+rVV10": -2.8, "HSE06-D3(BJ)": -3.08, "rev-vdW-DF2": -2.39, "RPBE": -1.32, "ωB97M-V": -2.91, "r²SCAN+rVV10 on a finer k-mesh": -2.8, "r²SCAN+rVV10 in VASP": -2.83}, "agreement": "The slab's 4 methods with dispersion agree on the sign, and span 0.69 eV, or 25% of r²SCAN+rVV10's value. RPBE, without dispersion, has the same sign as r²SCAN+rVV10."}, {"quantity": "reverse barrier", "definition": "The energy of the saddle less that of the path's end.", "eV": {"r²SCAN+rVV10": 0.73, "HSE06-D3(BJ)": 0.79, "rev-vdW-DF2": 0.8, "RPBE": 1.0, "ωB97M-V": 0.84, "r²SCAN+rVV10 on a finer k-mesh": 0.73, "r²SCAN+rVV10 in VASP": 0.74}, "agreement": "The slab's 4 methods with dispersion span 0.11 eV, or 15% of r²SCAN+rVV10's value.", "zero_point_term_to_add_eV": {"r²SCAN+rVV10": -0.03}}, {"quantity": "adsorption energy", "definition": "The energy of the path's start less that of the reactants apart. It's negative where the gas binds, before it reacts. Only places near the reacting sites were searched.", "eV": {"r²SCAN+rVV10": -2.92, "HSE06-D3(BJ)": -3.23, "rev-vdW-DF2": -2.49, "RPBE": -1.39, "ωB97M-V": -3.02, "r²SCAN+rVV10 on a finer k-mesh": -2.92, "r²SCAN+rVV10 in VASP": -2.95}, "agreement": "The slab's 4 methods with dispersion agree on the sign, and span 0.74 eV, or 25% of r²SCAN+rVV10's value. RPBE, without dispersion, has the same sign as r²SCAN+rVV10."}, {"quantity": "reaction energy", "definition": "The energy of the path's end less that of the reactants apart. It's negative where the step releases energy. The product is the minimum in which this path ends, and may not be the lowest.", "eV": {"r²SCAN+rVV10": -3.53, "HSE06-D3(BJ)": -3.88, "rev-vdW-DF2": -3.18, "RPBE": -2.32, "ωB97M-V": -3.75, "r²SCAN+rVV10 on a finer k-mesh": -3.53, "r²SCAN+rVV10 in VASP": -3.56}, "agreement": "The slab's 4 methods with dispersion agree on the sign, and span 0.70 eV, or 20% of r²SCAN+rVV10's value. RPBE, without dispersion, has the same sign as r²SCAN+rVV10."}], "rate_constants": {"about": "log₁₀ of rates in s⁻¹ over one saddle at one site, by harmonic transition-state theory. Each takes its method's energies, and r²SCAN+rVV10's quantum vibrations of the atoms that the zero-point terms cover, with those under 50 cm⁻¹ raised to that. The spread is that of the methods with dispersion. It isn't the whole error, since tunnelling, other paths, anharmonic motion and the other atoms' entropy are left out. None is given where a barrier is too low for the theory, or from a molecule that the method binds by under 3kT. They haven't been checked against measurements, and aren't rates of growth or etching.", "tables": [{"of": "From the path's start over the saddle. The molecule can desorb instead, so this doesn't rank gases by how readily they react.", "rates": [{"celsius": 1100, "log10_per_second": {"r²SCAN+rVV10": null, "HSE06-D3(BJ)": 12.5, "rev-vdW-DF2": null, "RPBE": null, "ωB97M-V": null}}, {"celsius": 1350, "log10_per_second": {"r²SCAN+rVV10": null, "HSE06-D3(BJ)": 12.6, "rev-vdW-DF2": null, "RPBE": null, "ωB97M-V": null}}, {"celsius": 1600, "log10_per_second": {"r²SCAN+rVV10": null, "HSE06-D3(BJ)": 12.7, "rev-vdW-DF2": null, "RPBE": null, "ωB97M-V": null}}]}, {"of": "Backwards from the path's end over the saddle.", "rates": [{"celsius": 1100, "log10_per_second": {"r²SCAN+rVV10": 9.7, "HSE06-D3(BJ)": 9.4, "rev-vdW-DF2": 9.4, "RPBE": 8.7, "ωB97M-V": 9.3}, "spread_in_decades": 0.4}, {"celsius": 1350, "log10_per_second": {"r²SCAN+rVV10": 10.1, "HSE06-D3(BJ)": 9.9, "rev-vdW-DF2": 9.9, "RPBE": 9.2, "ωB97M-V": 9.7}, "spread_in_decades": 0.4}, {"celsius": 1600, "log10_per_second": {"r²SCAN+rVV10": 10.4, "HSE06-D3(BJ)": 10.2, "rev-vdW-DF2": 10.2, "RPBE": 9.6, "ωB97M-V": 10.1}, "spread_in_decades": 0.3}]}]}, "states": {"about": "All of these are r²SCAN+rVV10's, unless a key names another method. An atom's number is its place in the cell, and a bonded neighbour is any atom within about 1.3 times the sum of the covalent radii, which at a saddle can be a mere contact. Energies count from the surface before the step, with any arriving gas far away. An imaginary wavenumber is from DFT's curvature along a direction that the optimiser's model gave, so its size is a lower limit. Stiff vibrations are the harmonic ones above 1300 cm⁻¹, of the atoms around the reacting bonds alone. A slab's gap and edges are those of the whole thin slab at its k-points, surface states and underside included, so they aren't the material's own. Those points omit Γ, so they can overstate even the slab's gap, and serve only to compare states. Where a molecule has no bound empty level, its LUMO is a state of its box. The dipole is the whole cell's, and is positive where its positive end is on top.", "in_order": [{"state": "the surface before the step", "is": "a minimum", "bonded_neighbours_Å": {"N4": "Al16 1.78, Al18 1.78, Al13 1.78", "Al119": "N10 1.86, N5 1.86, N8 1.86"}, "bader_charges_e": {"N4": -2.45, "Al119": 2.3}, "gap_eV": {"r²SCAN+rVV10": 1.77, "HSE06-D3(BJ)": 2.37}, "band_edges_from_the_vacuum_eV": {"r²SCAN+rVV10": {"highest_filled": -4.38, "lowest_empty": -2.61}, "HSE06-D3(BJ)": {"highest_filled": -4.71, "lowest_empty": -2.34}}, "dipole_e_Å": 0.97}, {"state": "the arriving gas", "is": "a molecule of GaC₃H₉", "lengths_Å": {"Ga121–C122": 1.96}, "stiff_vibrations_per_cm": [1447, 1454, 3019, 3089, 3118], "bonded_neighbours_Å": {"Ga121": "C126 1.96, C122 1.96, C130 1.96", "C122": "H124 1.09, H125 1.09, H123 1.09, Ga121 1.96"}, "bader_charges_e": {"Ga121": 1.31, "C122": -0.41}, "homo_lumo_gap_eV": {"r²SCAN+rVV10": 5.45, "HSE06-D3(BJ)": 6.18}}, {"state": "the path's start", "is": "a minimum", "energy_eV": -2.92, "lengths_Å": {"Ga121–N4": 1.99, "C122–Al119": 2.46, "Ga121–C122": 2.06}, "stiff_vibrations_per_cm": [1466, 1501, 2912, 3018, 3085], "bonded_neighbours_Å": {"N4": "Al16 1.86, Al13 1.86, Al18 1.86, Ga121 1.99", "Al119": "N5 1.89, N10 1.89, N8 1.89, C122 2.46", "Ga121": "N4 1.99, C130 2.06, C126 2.06, C122 2.06", "C122": "H123 1.09, H124 1.10, H125 1.10, Ga121 2.06, Al119 2.46"}, "bader_charges_e": {"N4": -2.3, "Al119": 2.41, "Ga121": 1.45, "C122": -0.5, "sum over the atoms from the gas": -0.28}, "gap_eV": {"r²SCAN+rVV10": 2.54, "HSE06-D3(BJ)": 3.18}, "dipole_e_Å": 1.08, "other_bonds_since_the_reactants": "Al118–C126 and Al120–C130 formed"}, {"state": "the saddle", "is": "a saddle", "energy_eV": -2.8, "lengths_Å": {"Ga121–N4": 1.98, "C122–Al119": 2.2, "Ga121–C122": 2.17}, "angles_deg": {"C122–Ga121–N4": 122, "Ga121–C122–Al119": 98}, "imaginary_wavenumber_per_cm": 141, "stiff_vibrations_per_cm": [1418, 1496, 2767, 3019, 3066], "bonded_neighbours_Å": {"N4": "Al18 1.86, Al13 1.87, Al16 1.87, Ga121 1.98", "Al119": "N5 1.89, N8 1.89, N10 1.94, H124 1.98, C122 2.20", "Ga121": "N4 1.98, C126 2.04, C130 2.04, C122 2.17", "C122": "H125 1.10, H123 1.10, H124 1.12, Ga121 2.17, Al119 2.20"}, "bader_charges_e": {"N4": -2.3, "Al119": 2.45, "Ga121": 1.46, "C122": -0.62, "sum over the atoms from the gas": -0.27}, "gap_eV": {"r²SCAN+rVV10": 2.33, "HSE06-D3(BJ)": 2.99}, "dipole_e_Å": 1.08, "other_bonds_since_the_reactants": "Al119–H124 formed"}, {"state": "the path's end", "is": "a minimum", "energy_eV": -3.53, "lengths_Å": {"Ga121–N4": 1.88, "C122–Al119": 1.95, "Ga121–C122": 3.99}, "stiff_vibrations_per_cm": [1435, 1446, 2990, 3056, 3086], "bonded_neighbours_Å": {"N4": "Al13 1.87, Al16 1.87, Al18 1.90, Ga121 1.88", "Al119": "C122 1.95, N10 1.96, N5 1.99, N8 1.99", "Ga121": "N4 1.88, C130 1.98, C126 2.00", "C122": "H125 1.09, H124 1.09, H123 1.10, Al119 1.95"}, "bader_charges_e": {"N4": -2.25, "Al119": 2.44, "Ga121": 1.44, "C122": -0.71, "sum over the atoms from the gas": -0.29}, "gap_eV": {"r²SCAN+rVV10": 2.01, "HSE06-D3(BJ)": 2.69}, "dipole_e_Å": 0.93}]}, "structures": {"about": "Positions in Å of the reacting groups and the atoms that hold them, with the vacuum along +z. The slab is periodic in its plane, so two bonded atoms may be printed a cell apart. The minima and saddles are r²SCAN+rVV10's.", "the path's start": "N4 4.48 1.55 16.39; N5 1.86 3.20 16.40; N8 4.36 4.64 16.40; N10 1.87 6.08 16.47; Al13 3.62 0.07 15.66; Al16 6.19 1.55 15.66; Al18 3.62 3.04 15.65; Al118 8.02 1.55 17.31; Al119 2.71 4.62 17.31; Al120 2.71 -1.51 17.31; Ga121 4.48 1.56 18.38; C122 3.53 3.21 19.16; H123 3.51 3.25 20.25; H124 4.10 4.09 18.82; H125 2.48 3.16 18.83; C126 6.38 1.56 19.15; H127 6.44 1.56 20.24; H128 6.86 0.62 18.82; H129 6.86 2.49 18.82; C130 3.52 -0.10 19.15; H131 4.10 -0.98 18.82; H132 3.50 -0.15 20.24; H133 2.48 -0.04 18.82", "the saddle": "N4 4.46 1.59 16.37; N5 1.87 3.18 16.38; N8 4.38 4.63 16.38; N10 1.88 6.05 16.50; Al13 3.62 0.08 15.67; Al16 6.19 1.56 15.67; Al18 3.61 3.05 15.60; Al118 8.03 1.57 17.30; Al119 2.75 4.54 17.34; Al120 2.69 -1.51 17.30; Ga121 4.33 1.82 18.32; C122 3.22 3.46 19.21; H123 3.70 3.30 20.18; H124 3.37 4.58 19.22; H125 2.16 3.26 19.37; C126 6.18 1.89 19.17; H127 6.18 1.83 20.26; H128 6.66 0.95 18.82; H129 6.70 2.80 18.87; C130 3.36 0.23 19.17; H131 3.94 -0.64 18.82; H132 3.40 0.20 20.26; H133 2.31 0.23 18.87", "the path's end": "N4 4.49 1.54 16.34; N5 1.86 3.19 16.44; N8 4.36 4.64 16.44; N10 1.86 6.09 16.44; Al13 3.60 0.06 15.63; Al16 6.22 1.57 15.62; Al18 3.59 3.09 15.70; Al118 8.05 1.57 17.27; Al119 2.68 4.67 17.50; Al120 2.67 -1.54 17.26; Ga121 4.66 1.25 18.19; C122 2.77 4.53 19.45; H123 3.34 3.65 19.77; H124 3.27 5.40 19.90; H125 1.78 4.45 19.90; C126 6.32 1.68 19.22; H127 6.14 1.79 20.29; H128 7.00 0.81 19.14; H129 6.78 2.61 18.87; C130 3.26 0.41 19.31; H131 3.40 -0.69 19.32; H132 3.38 0.71 20.35; H133 2.26 0.66 18.97"}, "run_times": ["relaxations with the learned potential PET-MAD and D3(BJ) (120 atoms): 26 s on 8 vCPUs (Intel Xeon).", "search for the step's paths with the learned potential PET-MAD and D3(BJ) (133 atoms): 4,173 s on 16 vCPUs (AMD EPYC).", "r²SCAN+rVV10 relaxation in our DFT code, with the learned potential PET-MAD choosing the steps, 3 runs (120 to 133 atoms): 33 to 129 s each on 16 vCPUs (AMD EPYC, Intel Xeon).", "r²SCAN+rVV10 single point in our DFT code, with a search for lower electronic states, 7 runs (120 to 133 atoms): 56 to 657 s each on 16 vCPUs (AMD EPYC, Intel Xeon, Intel Xeon 6975P-C).", "r²SCAN+rVV10 relaxation of a molecule in our DFT code, with the learned potential PET-MAD choosing the steps (13 atoms): 19 s on 8 vCPUs (AMD EPYC).", "r²SCAN+rVV10 single point of a molecule in our DFT code, with a search for lower electronic states, 2 runs (13 atoms): 30 to 37 s each on 8 vCPUs (AMD EPYC).", "r²SCAN+rVV10 search for saddles and their ends in our DFT code, with the learned potential PET-MAD choosing the steps (133 atoms): 445 s on 16 vCPUs (Intel Xeon).", "rev-vdW-DF2 single point of a molecule in our DFT code, with a search for lower electronic states (13 atoms): 15 s on 8 vCPUs (AMD EPYC).", "RPBE single point of a molecule in our DFT code, with a search for lower electronic states (13 atoms): 14 s on 8 vCPUs (AMD EPYC).", "HSE06-D3(BJ) single point of a molecule in our DFT code, with a search for lower electronic states (13 atoms): 25 s on 8 vCPUs (AMD EPYC).", "ωB97M-V single point of a molecule in our DFT code, with a search for lower electronic states (13 atoms): 55 s on 8 vCPUs (AMD EPYC).", "rev-vdW-DF2 single point in our DFT code, with a search for lower electronic states (120 atoms): 41 s on 16 vCPUs (AMD EPYC).", "RPBE single point in our DFT code, with a search for lower electronic states (120 atoms): 44 s on 16 vCPUs (AMD EPYC).", "HSE06-D3(BJ) single point in our DFT code, with a search for lower electronic states (120 atoms): 15 s on one H200.", "ωB97M-V single point in our DFT code, with a search for lower electronic states (120 atoms): 41 s on one H200.", "rev-vdW-DF2 single points on 3 structures in our DFT code, with a search for lower electronic states (133 atoms): 265 s on 16 vCPUs (AMD EPYC).", "RPBE single points on 3 structures in our DFT code, with a search for lower electronic states (133 atoms): 143 s on 16 vCPUs (AMD EPYC).", "HSE06-D3(BJ) single points on 3 structures in our DFT code, with a search for lower electronic states (133 atoms): 49 s on one H100.", "ωB97M-V single points on 3 structures in our DFT code, with a search for lower electronic states (133 atoms): 113 s on one H100.", "r²SCAN+rVV10 single points on 3 structures in our DFT code, with a search for lower electronic states (133 atoms): 836 s on 16 vCPUs (AMD EPYC).", "r²SCAN+rVV10 force constants by finite differences in our DFT code, 4 runs (120 to 133 atoms): 282 to 1,726 s each on 16 vCPUs (AMD EPYC, Intel Xeon).", "r²SCAN+rVV10 force constants by finite differences in our DFT code (13 atoms): 222 s on 8 vCPUs (AMD EPYC)."]}